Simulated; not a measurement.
{"formula": "SrFe2(P2O7)2", "space_group": "P-1", "property": "dielectric response", "method": {"name": "r²SCAN+U (U = 2.5 eV on Fe) finite displacements for the vibrations and the Born charges, by forces and Berry phases, and HSE06 perturbation theory for the electronic permittivity, at 0 K, in its magnetic order", "program": "dft", "known_error": "In our tests of this method on magnetic insulators in which HSE06 gave a value, most of them with a U, the electronic permittivity was typically 5% from the measured one (12 crystals, whose mean errors reached 10%), and the static one typically 7% (15, many measured at room temperature, whose mean errors reached 21%)."}, "notes": ["Perturbation theory here doesn't take r²SCAN with spin, so the electronic permittivity is HSE06's, on the same structure.", "The indices and the reflectance, at normal incidence, hold well below the gap and above the vibrations, and the polarisability is by Clausius and Mossotti's relation. A single permittivity is a mean over directions, and the single index and the reflectance follow from the mean electronic permittivity. The principal indices are listed lowest first, and the birefringence is their spread.", "Tensors have x along a and y in the plane of a and b, and a Born tensor is that of the atom at its site's listed position, with a row for each direction of the field. An element's sites are numbered in the structure's order.", "The listed frequencies are harmonic, at Γ and transverse, with each degenerate set given once. Stability away from Γ wasn't calculated.", "The remaining notes are on the crystal's structure and ground state.", "In our tests on oxides, the gap in r²SCAN with a U missed measured ones by 0.5 eV on average, and was about as often too wide as too narrow.", "r²SCAN+U can choose the wrong magnetic order, or give one to a crystal that really has none."], "values": {"static_permittivity": 10.5, "electronic_permittivity": 3.03, "ionic_permittivity": 7.5, "refractive_index": 1.74, "principal_refractive_indices": [1.714, 1.734, 1.77], "birefringence": 0.056, "reflectance_below_the_gap": 0.073, "electronic_polarisability_Å3_per_formula_unit": 24.8, "static_permittivity_tensor": [[11.6, -0.13, 2.0], [-0.13, 8.98, 0.81], [2.0, 0.81, 11.0]], "electronic_permittivity_tensor": [[3.07, 0.03, -0.09], [0.03, 3.0, 0.01], [-0.09, 0.01, 3.0]], "born_charges_e": [{"site": "Sr", "mean": 2.56, "tensor": [[2.14, -0.09, -0.23], [0.03, 2.95, -0.09], [-0.03, -0.11, 2.6]]}, {"site": "Fe1", "mean": 4.13, "tensor": [[4.15, -0.3, 0.16], [0.25, 4.2, -0.17], [-0.9, -0.02, 4.05]]}, {"site": "Fe2", "mean": 3.71, "tensor": [[4.17, 0.19, -0.78], [0.03, 3.24, -0.06], [0.38, 0.26, 3.72]]}, {"site": "P1", "mean": 4.09, "tensor": [[4.2, 0.37, 0.21], [-0.1, 4.27, -0.31], [-0.51, -0.75, 3.82]]}, {"site": "P2", "mean": 3.91, "tensor": [[4.25, -0.09, -0.26], [-0.11, 3.81, 0.8], [0.13, 0.76, 3.67]]}, {"site": "O1", "mean": -1.98, "tensor": [[-1.23, -0.42, 0.16], [-0.41, -2.66, 1.13], [0.36, 1.25, -2.06]]}, {"site": "O2", "mean": -1.9, "tensor": [[-2.11, 0.23, -0.78], [0.25, -1.66, 0.05], [-0.75, 0.1, -1.93]]}, {"site": "O3", "mean": -1.88, "tensor": [[-2.31, -0.76, -0.21], [-0.85, -1.6, -0.27], [-0.3, -0.3, -1.75]]}, {"site": "O4", "mean": -1.85, "tensor": [[-1.41, 0.81, 0.08], [0.85, -2.9, -0.31], [0.22, -0.45, -1.23]]}, {"site": "O5", "mean": -1.88, "tensor": [[-2.68, -0.56, 0.88], [-0.42, -1.22, 0.33], [0.91, 0.38, -1.73]]}, {"site": "O6", "mean": -1.86, "tensor": [[-2.34, 0.71, 0.89], [0.82, -1.51, -0.7], [0.86, -0.54, -1.74]]}, {"site": "O7", "mean": -1.86, "tensor": [[-1.6, -0.2, -0.52], [-0.18, -1.71, -0.57], [-0.65, -0.52, -2.25]]}], "infrared_active_frequencies_cm-1": [51, 83, 115, 130, 171, 189, 203, 205, 227, 233, 245, 258, 285, 298, 317, 354, 390, 419, 435, 488, 525, 533, 559, 592, 616, 738, 937, 993, 1020, 1035, 1090, 1138, 1154], "permittivity_that_each_adds": [1.58, 0.88, 0.25, 0.07, 0.01, 0.11, 0.28, 0.58, 0.18, 0.16, 0.06, 0.67, 0.59, 0.19, 0.29, 0.01, 0.17, 0.06, 0.15, 0.0, 0.08, 0.16, 0.02, 0.05, 0.07, 0.03, 0.12, 0.22, 0.07, 0.07, 0.09, 0.11, 0.11], "other_optical_frequencies_cm-1": [95, 137, 149, 178, 198, 225, 247, 253, 318, 348, 388, 405, 453, 488, 511, 524, 554, 568, 618, 760, 932, 1004, 1034, 1048, 1102, 1137, 1233], "highest_polar_longitudinal_frequency_cm-1": 1276}, "structure": {"cell": {"a": 4.815, "b": 7.146, "c": 7.849, "alpha": 89.91, "beta": 87.62, "gamma": 72.87}, "sites": [["Sr", "1a", 0, 0, 0], ["Fe", "1b", 0, 0, 0.5], ["Fe", "1e", 0.5, 0.5, 0], ["P", "2i", 0.036, 0.3796, 0.2448], ["P", "2i", 0.3814, 0.2306, 0.7013], ["O", "2i", 0.0896, 0.1936, 0.3449], ["O", "2i", 0.112, 0.6474, 0.9198], ["O", "2i", 0.1793, 0.1005, 0.7078], ["O", "2i", 0.1899, 0.447, 0.6508], ["O", "2i", 0.3125, 0.4336, 0.2084], ["O", "2i", 0.3819, 0.8205, 0.4355], ["O", "2i", 0.4912, 0.2401, 0.8823]], "relaxed_in": "r²SCAN+U (U = 2.5 eV on Fe)", "starting_structure": "a measured one from the Crystallography Open Database"}, "ground_state": {"method": "r²SCAN+U", "program": "dft", "energy_above_hull_meV_per_atom": 0, "magnetic_order": "ferrimagnetic"}, "notes_on_the_results": {"notes": ["Of the 7.50 that the ions add to the mean permittivity, 1.58 comes from the vibration at 51 cm⁻¹ (kinetic energy 81% Sr and 10% O), 0.88 from that at 83 cm⁻¹ (60% Sr and 25% O) and 0.67 from that at 258 cm⁻¹ (55% O and 37% Fe). The polar vibrations' mean frequency, weighted by what each adds and taken over inverse squares, is 96 cm⁻¹.", "The lowest optical vibration's kinetic energy is 81% Sr and 10% O, and the highest one's 62% O and 38% P.", "The structure's symmetry forbids piezoelectricity.", "For comparison, the crystal was relaxed again and calculated wholly in PBEsol, with a U of 3.5 eV on Fe. Its volume there is 0.2% larger. That gives a mean electronic permittivity of 3.59 and a static one of 13.0, with the lowest vibration at 43 cm⁻¹. That relaxation, and any run in PBEsol with phonons or Berry phases, count in this record's times, but not in its values.", "The remaining notes are on the crystal's structure and ground state.", "Its opposed Fe moments are equal, as in an antiferromagnet, and it counts as ferrimagnetic only because no symmetry relates their sites."]}, "run_times": {"this_property": ["r²SCAN+U finite-difference Γ-point phonons with their ground state (21 atoms, 60 k-points, spin-polarised): 32 min on 16 vCPUs (AMD EPYC).", "r²SCAN+U single point with Berry-phase polarisation, 64 runs (21 atoms, 96 k-points, spin-polarised): 60 s to 2.7 min each on 16 vCPUs, summing to 91 min.", "HSE06 single point (21 atoms, 24 k-points, spin-polarised): 29 s on 16 vCPUs (AMD EPYC).", "HSE06 DFPT permittivity and Born charges with their ground state (21 atoms, 24 k-points, spin-polarised): 11 min on 32 vCPUs (AMD EPYC).", "PBEsol+U single point (21 atoms, 45 k-points, spin-polarised): 18 s on 4 vCPUs (AMD EPYC).", "PBEsol+U single point (21 atoms, 160 k-points, spin-polarised): 17 s on 16 vCPUs (AMD EPYC).", "PBEsol+U relaxation (21 atoms, 45 k-points, spin-polarised, 7 steps): 16 s on 16 vCPUs (AMD EPYC).", "PBEsol+U single point with band energies, 2 runs (21 atoms, 160 k-points, spin-polarised): 22 s (bands at 52 k-points) and 26 s (bands at 155 k-points) on 16 vCPUs (AMD EPYC).", "PBEsol+U DFPT Γ-point phonons, permittivity and Born charges with their ground state (21 atoms, 60 k-points, 240-point k-mesh for the field's response in a reduced basis, spin-polarised): 32 min on 16 vCPUs (AMD EPYC).", "Together these used 48 vCPU-hours."]}}